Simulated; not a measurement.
{"step": "Ir(C2H4)2(acac)* + O* → Ir(CH3C(O)CC(CH3)O)(C2H4)2* + OH*", "abbreviations": {"acac": "acetylacetonate, C5H7O2"}, "face": "Ir(211)", "about": "Part of a network of reactions for the thermal atomic layer deposition of Ir on itself. The slab was cut from the crystal at rev-vdW-DF2's lattice (a = 3.859 Å), and is 8.5 Å thick, with its lowest 50% of atoms held. It has (111) terraces three atoms wide, between (100) steps. In rev-vdW-DF2's tests of this slab with Cl, CO and an adatom, a finer k-mesh than the energies' moved an energy of adsorption by up to 0.008 eV (0.4%), a wider cell (where the site was the same) by 0.009 eV (0.5%), and more held layers by 0.02 eV (1.2%), where the percentages are of those energies' mean size.", "method": "Plane-wave PAW DFT in our DFT code. rev-vdW-DF2 made the structures and vibrations, from starts that learned potentials proposed, and r²SCAN+rVV10, optB88-vdW and RPBE are single points on those structures. optB88-vdW is close kin to rev-vdW-DF2, so their agreement shows little, and RPBE has no dispersion, so it binds large fragments too weakly. A star marks what is adsorbed. Each fragment is alone in its cell on a clean face, where a film that grows is crowded and rough. Energies are electronic, with no zero-point energy unless they say so. The slab is Ir120, with its lowest 60 atoms held, in a cell of 1.82 nm² by 27.5 Å, with a dipole correction. Its k-mesh is 2×2 shifted for structures and 2×2 shifted for energies, which are extrapolated from a Gaussian smearing of 0.2 eV. Each energy had a search for lower electronic states. rev-vdW-DF2's also tested for a magnet, and the other methods have spin only where it found one. Wavenumbers are with the slab held still, so by the reduced mass the stretch of a bond to one of its atoms is too low, by up to about half where that atom is much the lighter. Reactants and products are each at their lowest found, and apart, from runs that aren't among those timed here. For a metal complex that any cycle doses, a whole silane, H2, O2, O3 and N2O, that is only among the forms in which it lands from the gas. Atoms count as bonded within 1.22 times the sum of their covalent radii plus 0.1 Å, and hollows of different stacking aren't told apart.", "search": "The learned potential PET-MAD began 18 scans and 40 guesses with the bonds half made, and refined the lowest, which it also tried at 24 other places. Another learned potential climbed from 32 copies of the lowest tops. DFT tried 4 of the lowest paths, and a lower one may exist. Moves between sites and conformers are taken to be faster than the step. One calculator jumped between all these structures, which is the likely cause of any warning on its trajectory's energy.", "known_errors": ["Against 15 barriers of small molecules on Ru, Rh, Ir and NiAl, derived from measurements (three are those of functionals that match molecular beams, one of them RPBE), the mean absolute error was 0.41 eV (46% of the mean size) in rev-vdW-DF2, 0.50 (55%) in r²SCAN+rVV10, 0.35 (39%) in optB88-vdW and 0.16 (18%) in RPBE. On average rev-vdW-DF2 put the 7 from the gas 0.56 eV (77%) too low, the 5 splittings on the surface 0.29 eV (31%) too low and the 3 recombinations 0.28 eV (22%) too high. In rev-vdW-DF2, 29 differences between them of over 0.2 eV (0.87 on average) were 58% off, and 86% had the right sign. So rev-vdW-DF2 missed our pass mark (0.2 eV and 25%, with differences under 50% off and 85% right in sign). RPBE met it. Trends between faces are barely tested. No measured case had a halogen, a precursor or a large ligand, or was on Mo or a silicide.", "In all 26 whole reactions that were checked against tabulated enthalpies (of metal halides, carbonyls and RuO₄), all four methods put the way from the gaseous precursor to the film too far uphill, by a mean 1.6 to 1.9 eV a molecule (47% to 57% of the mean size). Their spread doesn't show this error, and how it's shared among the steps is unknown.", "A random 162 steps were searched again on PET-MAD alone, about three times as hard and from another seed. In rev-vdW-DF2 its top was over 0.1 eV lower (about 14% of a typical barrier) in 24, and that much higher in 11. Only 10 of the lower ones were converged saddles that lead to the products, and those were at most 0.5 eV lower.", "As a test of the program alone, VASP made r²SCAN+rVV10 single points on the same structures for 1099 steps of smaller fragments without spin. Its barriers differed from our DFT code's by a mean 0.004 eV (0.6% of their mean size), and by at most 0.03."], "outcome": "The top is a saddle that was converged on DFT's forces, with a negative curvature along its mode. DFT relaxations from its two sides gave the structures before and after it. Those could stop at 0.05 eV/Å, so either may be a shelf and no true minimum.", "top_above_the_reactants_eV": {"rev-vdW-DF2": 1.64, "r²SCAN+rVV10": 1.8, "optB88-vdW": 1.59, "RPBE": 1.42, "range": "0.38 eV, 24% of their mean size (0.21 eV without RPBE)"}, "reaction_energy_eV": {"rev-vdW-DF2": -1.37, "r²SCAN+rVV10": -1.44, "optB88-vdW": -1.23, "RPBE": -1.14, "range": "0.30 eV, 23% of their mean size (0.21 eV without RPBE)", "signs": "agree"}, "rates": {"about": "By transition-state theory, at kT/h over the highest in free energy of the top and the two sides, with no tunnelling, diffusion or count of equivalent paths. Where two fragments meet, a constant is per site, and is to be multiplied by both coverages. The adsorbate's atoms vibrate harmonically on a rigid slab, with imaginary modes and those under 50 cm⁻¹ raised to that, which understates the entropy of what is loosely bound.", "°C": [200, 300, 400], "forward": {"rev-vdW-DF2_zero_point_change_to_the_top_eV": -0.11, "rev-vdW-DF2_prefactor_over_the_top_at_300_°C_per_s": "7.2e+12", "log10_rate_constant_per_s": {"rev-vdW-DF2": [-3.4, -0.6, 1.5], "r²SCAN+rVV10": [-5.1, -2.0, 0.3], "optB88-vdW": [-2.9, -0.1, 1.9], "RPBE": [-1.1, 1.3, 3.1], "range": [4.0, 3.3, 2.8], "range_without_RPBE": [2.2, 1.9, 1.6]}}, "backward": {"rev-vdW-DF2_zero_point_change_to_the_top_eV": -0.06, "rev-vdW-DF2_prefactor_over_the_top_at_300_°C_per_s": "3.9e+12", "log10_rate_constant_per_s": {"rev-vdW-DF2": [-18.8, -13.4, -9.5], "r²SCAN+rVV10": [-21.3, -15.4, -11.3], "optB88-vdW": [-16.8, -11.7, -8.1], "RPBE": [-14.2, -9.5, -6.2], "range": [7.1, 5.9, 5.1], "range_without_RPBE": [4.5, 3.7, 3.2]}}}, "in_rev-vdW-DF2": {"apart": {"Ir(C2H4)2(acac)*": "Ir to 2 Ir; C to 1 Ir (×3); H to 1 Ir; O to 1 Ir (×2)", "O*": "O to 2 Ir", "Ir(CH3C(O)CC(CH3)O)(C2H4)2*": "Ir to 5 Ir; C to 2 Ir (×2); H to 1 Ir; C to 1 Ir; O to 1 Ir", "OH*": "O to 2 Ir"}, "along_the_path": {"before": {"eV_against_the_top_on_the_structures_mesh": -0.83, "parting_C20–H21_Å": 1.09, "forming_H21–O28_Å": 2.17, "bonded": "Ir to 1 Ir; C to 1 Ir (×3); H to 1 Ir; O to 1 Ir (×2)"}, "top": {"eV_against_the_top_on_the_structures_mesh": 0.0, "parting_C20–H21_Å": 1.5, "forming_H21–O28_Å": 1.14, "bonded": "Ir to 1 Ir; C to 1 Ir (×3); H to 1 Ir; O to 1 Ir (×2)"}, "after": {"eV_against_the_top_on_the_structures_mesh": -0.12, "parting_C20–H21_Å": 2.12, "forming_H21–O28_Å": 0.99, "bonded": "Ir to 1 Ir; C to 1 Ir (×3); H to 1 Ir; O to 1 Ir (×2)"}}, "at_the_top": {"bonds_to_the_slab_Å": {"Ir1–Ir(s)": [2.83], "C5–Ir(s)": [2.32], "H6–Ir(s)": [1.82], "C18–Ir(s)": [2.19], "O19–Ir(s)": [2.12], "C20–Ir(s)": [2.06], "O28–Ir(s)": [1.86]}, "own_bonds_Å": {"Ir1–C2": 2.08, "Ir1–C5": 2.15, "C2–C5": 1.44, "C5–H6": 1.19, "Ir1–C8": 2.12, "Ir1–C11": 2.13, "C8–C11": 1.42, "C14–C18": 1.5, "Ir1–O19": 2.08, "C18–O19": 1.41, "C18–C20": 1.43, "C20–C22": 1.43, "C22–C23": 1.49, "Ir1–O27": 2.04, "C22–O27": 1.28}, "bader_charge_e": -0.62, "bader_charges_e": {"Ir1": 0.81, "C2": -0.06, "C5": -0.22, "C8": -0.09, "C11": -0.1, "C14": 0.04, "C18": 0.39, "O19": -0.97, "C20": -0.27, "C22": 0.76, "C23": 0.01, "O27": -1.07, "O28": -0.85}, "work_function_eV": {"clean": 5.53, "with_it": 4.75}, "d_band_centre_of_the_bonded_atoms_when_clean_eV": -1.9, "largest_move_of_a_slab_atom_Å": 0.11, "wavenumbers_cm-1": "957i 40 52 74 83 112 122 130 141 146 161 178 184 209 217 238 252 257 272 302 336 391 406 423 425 434 492 508 520 525 580 621 667 707 716 754 813 817 827 909 914 922 966 969 984 989 991 1001 1011 1066 1081 1116 1149 1178 1201 1217 1243 1256 1334 1353 1364 1392 1404 1409 1412 1414 1422 1428 1448 1472 2053 2917 2925 2982 2986 2988 2999 3009 3033 3033 3035 3076 3084 3096", "structure_Å": "Ir1 0.00 0.00 2.54; C2 -1.16 -1.45 3.49; H3 -0.82 -1.69 4.50; H4 -2.22 -1.19 3.39; C5 -0.49 -2.08 2.38; H6 -1.36 -2.61 1.75; H7 0.34 -2.76 2.60; C8 1.64 -0.59 3.75; H9 1.47 -1.52 4.30; H10 1.93 0.27 4.37; C11 2.03 -0.63 2.38; H12 2.59 0.20 1.95; H13 2.15 -1.58 1.86; C14 -3.50 2.39 2.70; H15 -4.27 1.76 2.22; H16 -3.45 2.10 3.77; H17 -3.80 3.44 2.63; C18 -2.16 2.17 2.07; O19 -1.85 0.79 2.02; C20 -1.14 3.17 2.04; H21 -1.58 4.60 2.14; C22 0.25 3.00 2.34; C23 1.13 4.20 2.45; H24 1.08 4.58 3.49; H25 2.18 3.94 2.24; H26 0.80 5.01 1.79; O27 0.78 1.88 2.67; O28 -1.89 5.67 1.91; Ir(s) -1.26 0.37 0.03; Ir(s) -0.72 -2.30 0.08; Ir(s) -1.78 3.02 0.08; Ir(s) -2.37 5.75 0.11"}}, "notes": ["Whatever has over nine atoms other than H is in a wider cell than the rest. Each energy is taken against its own cell's clean slab."], "run_times": ["a search for a fragment's poses with the learned potential PET-MAD (147 atoms): 2,318 s on 16 vCPUs (AMD EPYC).", "a search for a step's saddles with the learned potential PET-MAD (148 atoms): 1,528 s on 16 vCPUs (Intel Xeon).", "rev-vdW-DF2 search for a saddle and its ends in our DFT code, with the learned potential PET-MAD choosing the steps, 2 runs (148 atoms): 2,128 to 6,589 s each on 16 vCPUs (AMD EPYC, Intel Xeon).", "rev-vdW-DF2 relaxation of a slab in our DFT code (120 atoms): 117 s on 16 vCPUs (AMD EPYC).", "rev-vdW-DF2 single point on a slab in our DFT code, with a search for lower electronic states, 3 runs (120 to 148 atoms): 104 to 1,244 s each on 16 vCPUs (AMD EPYC, Intel Xeon).", "r²SCAN+rVV10 single point on a slab in our DFT code, with a search for lower electronic states, 2 runs (120 to 148 atoms): 308 to 311 s each on 16 vCPUs (AMD EPYC).", "optB88-vdW single point on a slab in our DFT code, with a search for lower electronic states, 2 runs (120 to 148 atoms): 120 to 262 s each on 16 vCPUs (AMD EPYC, Intel Xeon).", "RPBE single point on a slab in our DFT code, with a search for lower electronic states, 2 runs (120 to 148 atoms): 76 to 164 s each on 16 vCPUs (AMD EPYC, Intel Xeon).", "searches for saddles and their ends with a learned potential, and not DFT (148 atoms): 22 s on one shared H100.", "rev-vdW-DF2 force constants of an adsorbate by finite differences in our DFT code, 5 runs (148 atoms): 2,163 to 7,345 s each on 16 vCPUs (AMD EPYC, Intel Xeon)."]}